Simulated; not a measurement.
{"formula": "TbN", "space_group": "Fm-3m", "property": "relaxed structure and ground state", "method": {"name": "BEEF-vdW", "program": "VASP 6.6.1", "in_general": "The crystal is relaxed with density functional theory in VASP, a plane-wave PAW code, using BEEF-vdW, a nonlocal van der Waals functional that was trained on molecules, solids and surfaces, with spin. DFT starts from a learned potential's guess (PET-MAD or PET-OMat) where that lies near the starting structure, and from the starting structure too where the guess goes far. A few collinear magnetic orders are tried wherever a moment survives, and the relaxation keeps the starting symmetry unless such an order lowers it. All this is at 0 K, for perfectly ordered crystals, without zero-point energy, spin–orbit coupling or a Hubbard U. VASP gives the energies, forces and stresses, and our own optimiser moves the atoms and the cell, with the stress corrected for the finite cutoff.", "caveats": ["Holding 4f in the core can leave false steps in formation energy against La and Lu, which keep it in the valence. We haven't measured them in BEEF-vdW. A frozen 4f shell overstates the lanthanides' contraction. In our r²SCAN tests against measured cells, insulators' volumes were typically 2% too large with Pr or Nd and 1 to 2% too small with Dy to Tm, against 0.5% too large with Y, La or Lu.", "Our PAW files hold the 4f electrons of Tb in the core, as those of a trivalent ion, so its 4f moments and levels are left out unless a method treats that shell by name."]}, "notes": ["Tb is calculated as trivalent, with its 4f electrons held in the core, so their moment and levels are left out.", "Holding 4f in the core can leave false steps in formation energy against La and Lu, which keep it in the valence. We haven't measured them in BEEF-vdW. A frozen 4f shell overstates the lanthanides' contraction. In our r²SCAN tests against measured cells, insulators' volumes were typically 2% too large with Pr or Nd and 1 to 2% too small with Dy to Tm, against 0.5% too large with Y, La or Lu."], "structure": {"cell": {"a": 4.956}, "sites": [["Tb", "4a", 0, 0, 0], ["N", "4b", 0.5, 0.5, 0.5]], "relaxed_in": "BEEF-vdW", "starting_structure": "a measured one from the Crystallography Open Database", "before_relaxation": {"space_group": "Fm-3m", "cell": {"a": 4.933}, "sites": [["Tb", "4a", 0, 0, 0], ["N", "4b", 0.5, 0.5, 0.5]]}}, "values": {"volume_Å3_per_atom": 15.22, "density_g_per_cm3": 9.43, "formation_energy_eV_per_atom": -1.625, "band_gap_eV": 0.11, "least_direct_gap_eV": 0.42, "magnetic_order_without_4f_moments": "none"}, "measured": ["Measured at an unlisted temperature: a = 4.933 Å (Wyckoff, Crystal Structures, volume 1, 1963; COD 9008735). The relaxed volume is 1.4% larger."], "notes_on_the_results": {"notes": ["Relaxed TbN: space group Fm-3m, 2 atoms in the primitive cell, 15.22 Å³ per atom, 9.43 g/cm³", "Neighbours: Tb has 6 N at 2.48 Å and 12 Tb at 3.50 Å [TbN₆ octahedron]. N has 6 Tb at 2.48 Å.", "Formation energy: −1.625 eV per atom, from hcp Tb (space group P6_3/mmc) and N₂ molecules.", "Magnetism: no moments survive from a start with parallel spins. Tb's 4f moment is left out, since its 4f electrons are held in the core.", "Band gap (BEEF-vdW): 0.11 eV, indirect, from Γ to X. The least direct gap is 0.42 eV, at X."]}, "run_times": {"this_calculation": ["VASP, BEEF-vdW single point, 3 runs (2 atoms): from 11 s (9×9×9 k-mesh) to 13 s (12×12×12 k-mesh) on 16 vCPUs, summing to 37 s.", "The learned potential PET-OMat, finite-difference Hessian to precondition DFT's relaxation (2 atoms): 11 s on 4 vCPUs (Intel Xeon).", "VASP, BEEF-vdW relaxation (2 atoms, 7×7×7 k-mesh, 3 steps): 21 s on 16 vCPUs (Intel Xeon).", "VASP, BEEF-vdW single point with band energies (2 atoms, 9×9×9 k-mesh, bands at 146 k-points): 21 s on 16 vCPUs (AMD EPYC).", "Together these used 22 vCPU-minutes."]}}